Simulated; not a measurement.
{"material": "amorphous SiO₂/largely crystalline HfO₂ with an oxide layer of 75% Al and 25% Sc", "family": "dipole layers between amorphous silica and largely crystalline hafnia", "design": {"dopant": "Sc", "codopant": "Al", "share": 75}, "added_cations_1e14_per_cm2": {"Al": 5.44, "Sc": 1.81}, "method": "Learned potentials made this structure. NEP89 quenched the two films, and PET-MAD relaxed them, and then, with every mass set to 25 u, melted the middle of the stack at 5000 K, held it at 3200 K for 4.5 ps, cooled it to 1400 K in 9 ps and then to 100 K, and relaxed it. r²SCAN at 500 eV (PAW, Γ point, dipole correction) then relaxed it for up to 12 steps, towards 0.12 eV/Å. Atoms tagged 0 stayed where the potentials put them, and those tagged 2 moved as one body. The undoped stacks' and crystalline oxides' values were calculated beforehand in the DFT code, with the same PAW files. A threshold shift is the vacuum step of a blank, which is the same stack with a layer of HfO₂, less this stack's.", "check_against_measurements": "This method missed its check: for six elements, differences between mean shifts were 0.32 V off, where 0.25 was allowed and predicting no change gives 0.44. That supports a large change's direction, and not its size. The other quantities are unchecked. Measured with Al alone, in other stacks: +40 mV for each 10¹⁴/cm² (Suarez-Segovia et al., IEEE Electron Device Letters), and +0.12 V for 0.56 nm of its oxide (Zheng et al., IEEE Transactions on Electron Devices, 2022). Measured with Sc alone, in other stacks: −0.05 V for a whole film of its oxide, with fixed charge taken out (Adachi et al., ECS Transactions 11(4), 157, 2007).", "limits": "There is no silicon channel, gate metal or fixed charge, and the layer was put at the interface by hand. The potentials have no explicit long-range electrostatics. PET-MAD's energies favour large dipoles more than r²SCAN's do, so it probably exaggerates differences between layers. The slab's free faces can set its gap. The melt's height is fixed by an assumed volume for each oxide, which the added thickness mostly repeats.", "note": "This is one small glass. Its step scatters from glass to glass by 0.6 to 1.2 V, depending on the layer, so only the mean of many is a prediction. A state's shares are as the DFT code divides it among the atoms, and another division would give other shares.", "zero_of_the_shifts": "The blank only adds HfO₂ to HfO₂, which should shift nothing, yet its vacuum step lies 0.26 ± 0.05 V from that of the stack with no layer, for an unknown cause. So the zero of these shifts is unsure by about that much, and those from the blank were mostly more negative than the measured ones.", "threshold_shift_of_all_cells_V": {"mean": 0.098, "standard_error": 0.076, "cells": 128, "mean_from_the_stack_with_no_layer": 0.363}, "r2SCAN": {"vacuum_step_hafnia_less_silica_eV": -2.676, "slab_gap_eV": 3.352, "highest_filled_state_shares": {"O": 0.94, "Si": 0.01, "Hf": 0.01, "Al": 0.04, "Sc": 0.0}, "lowest_empty_state_shares": {"O": 0.39, "Si": 0.0, "Hf": 0.57, "Al": 0.0, "Sc": 0.04}, "threshold_shift_V": 1.65, "largest_force_left_eV_per_angstrom": 0.085, "dopants": {"Al": {"effective_coordination_number": 3.97, "oxygen_bond_angstrom": 1.773, "share_of_its_oxygens_on_Si": 0.41, "share_of_its_oxygens_on_Hf": 0.41}, "Sc": {"effective_coordination_number": 3.99, "oxygen_bond_angstrom": 2.044, "share_of_its_oxygens_on_Si": 0.56, "share_of_its_oxygens_on_Hf": 0.33}}, "Si_O_Si_bridges": 41, "oxygens_on_one_Si": 14, "O_O_bonds": 0}, "structure_from_the_learned_potentials": {"cell_angstrom": [10.5, 10.5, 29.0], "elements": "O Si O Si O O O O O O Si O Si O O O O Si O Si O O O Si O O Si O O O O Si Si Si O O Si O Si O O O O O O O Si Si Si O Si O Si Si O Si O O O O Si O Si Si O O O O O O Si O O Hf O O O O O O O Hf O O Hf O O Hf Hf Hf Hf O O O O O Hf O O O O O Hf O Hf Hf Hf O Hf O Hf Hf O O O Hf O Hf Hf O O O O Hf O O O O O O Hf O O Hf O O Hf O O Hf Hf O O O O O O Al O Sc O Al O O Al Al O O Al O O Al O Sc", "tags": "10001100010110110101101110011001111100011100111000100111100001000000010011211212221112221112221121211221212112211211211221221222211222112112221111111111111111111111", "positions_angstrom": [[1.905, 10.266, 12.572], [8.499, 0.38, 6.689], [6.005, 5.307, 8.281], [9.253, 5.872, 7.224], [6.43, 0.309, 12.113], [6.855, 3.892, 10.217], [2.183, 1.842, 8.47], [8.112, 10.235, 8.132], [0.698, 2.908, 6.55], [6.103, 9.308, 9.918], [9.8, 2.844, 7.397], [9.142, 4.906, 10.496], [1.01, 2.161, 9.52], [5.594, 0.103, 7.663], [5.446, 1.212, 15.5], [8.935, 0.454, 11.946], [1.512, 9.627, 8.139], [7.66, 7.036, 12.329], [10.091, 1.973, 8.733], [9.534, 6.458, 10.09], [4.278, 3.893, 10.026], [7.318, 10.379, 5.677], [7.113, 1.167, 9.846], [2.879, 3.837, 10.897], [8.053, 7.456, 13.906], [7.854, 5.862, 6.392], [1.434, 7.113, 6.375], [1.945, 7.676, 12.621], [4.319, 9.419, 12.036], [1.994, 0.681, 6.109], [9.397, 4.352, 7.763], [1.379, 6.277, 11.912], [9.2, 8.246, 14.8], [1.623, 1.348, 12.207], [0.322, 5.608, 12.895], [6.378, 7.939, 12.063], [5.011, 2.874, 6.474], [5.503, 6.865, 6.174], [4.252, 7.87, 6.182], [8.71, 7.392, 11.151], [2.661, 5.283, 11.606], [0.966, 1.145, 10.738], [9.069, 6.907, 8.488], [4.816, 9.271, 5.466], [0.595, 6.631, 10.488], [2.76, 8.434, 10.067], [4.855, 10.279, 15.006], [2.5, 8.381, 8.53], [2.096, 2.129, 6.865], [8.59, 2.023, 6.667], [5.815, 9.387, 11.55], [5.71, 4.23, 5.893], [5.738, 3.947, 9.158], [7.92, 4.241, 11.342], [5.973, 9.329, 14.351], [7.621, 1.196, 11.407], [9.942, 0.093, 17.884], [1.685, 7.072, 7.994], [0.053, 6.23, 6.256], [9.991, 10.393, 6.383], [1.025, 9.971, 6.608], [2.792, 2.528, 11.972], [6.66, 10.376, 8.845], [6.28, 5.552, 6.68], [3.852, 8.416, 7.649], [5.303, 1.534, 5.592], [3.381, 3.003, 6.44], [5.571, 2.79, 8.019], [1.128, 8.597, 5.78], [1.49, 3.633, 10.032], [5.718, 0.02, 6.04], [2.946, 6.941, 5.689], [4.82, 0.106, 19.8], [2.741, 1.581, 19.485], [6.434, 9.235, 21.714], [4.569, 2.637, 19.353], [9.601, 5.432, 17.845], [6.431, 3.988, 21.716], [3.285, 0.75, 17.699], [8.184, 3.662, 23.526], [8.183, 8.913, 23.527], [4.681, 5.102, 22.009], [3.937, 3.637, 16.319], [4.594, 9.182, 16.267], [9.94, 1.537, 19.268], [9.932, 9.236, 21.711], [1.19, 1.22, 23.474], [8.182, 10.351, 22.001], [3.001, 6.652, 19.386], [6.507, 1.46, 19.376], [8.19, 4.155, 18.226], [9.935, 1.261, 21.52], [4.684, 1.22, 23.473], [2.93, 3.989, 21.716], [8.859, 1.613, 14.933], [1.136, 2.644, 19.274], [4.684, 10.35, 22.002], [6.514, 5.398, 17.905], [1.181, 3.66, 23.534], [6.511, 2.876, 17.648], [5.037, 6.343, 15.47], [6.433, 6.512, 21.524], [2.932, 7.766, 23.106], [8.12, 5.339, 19.935], [2.932, 2.513, 23.101], [3.054, 1.772, 15.982], [9.933, 2.515, 23.102], [4.695, 7.854, 19.696], [6.184, 7.868, 15.713], [1.178, 8.913, 23.528], [1.182, 5.1, 22.008], [9.874, 6.566, 19.384], [2.579, 8.482, 18.503], [2.935, 1.266, 21.514], [8.163, 0.089, 19.862], [4.432, 9.31, 18.298], [4.678, 3.66, 23.53], [6.421, 6.774, 19.433], [4.879, 4.171, 18.101], [9.936, 3.985, 21.715], [8.176, 1.223, 23.471], [1.225, 5.8, 19.832], [1.189, 6.472, 23.478], [1.181, 10.352, 22.001], [10.31, 8.226, 18.393], [2.937, 6.516, 21.522], [2.931, 9.24, 21.719], [9.932, 6.512, 21.524], [8.184, 6.472, 23.479], [2.11, 5.644, 15.086], [8.391, 9.273, 18.186], [6.431, 1.262, 21.515], [4.684, 8.91, 23.527], [6.434, 7.764, 23.106], [6.923, 0.282, 17.707], [8.192, 2.657, 19.672], [9.933, 7.768, 23.103], [4.692, 5.32, 19.868], [9.204, 2.581, 17.354], [6.431, 2.515, 23.099], [8.184, 5.102, 22.006], [4.683, 6.469, 23.483], [1.264, 0.067, 19.696], [8.132, 7.839, 19.574], [3.338, 0.232, 14.646], [1.429, 9.553, 16.28], [1.24, 2.216, 16.044], [3.554, 5.447, 15.876], [7.401, 5.421, 12.354], [1.429, 9.07, 14.466], [3.51, 5.731, 17.675], [9.583, 0.789, 13.51], [6.289, 8.185, 17.799], [0.016, 7.359, 15.005], [2.728, 8.964, 11.677], [0.442, 5.591, 14.639], [9.898, 4.36, 15.242], [7.964, 2.746, 12.001], [1.02, 9.476, 17.995], [9.864, 9.605, 14.162], [0.557, 1.74, 13.354], [10.092, 2.751, 15.746], [8.276, 8.527, 16.143], [7.292, 1.583, 16.218]]}, "structure_after_r2SCAN": {"cell_angstrom": [10.5, 10.5, 29.0], "elements": "O Si O Si O O O O O O Si O Si O O O O Si O Si O O O Si O O Si O O O O Si Si Si O O Si O Si O O O O O O O Si Si Si O Si O Si Si O Si O O O O Si O Si Si O O O O O O Si O O Hf O O O O O O O Hf O O Hf O O Hf Hf Hf Hf O O O O O Hf O O O O O Hf O Hf Hf Hf O Hf O Hf Hf O O O Hf O Hf Hf O O O O Hf O O O O O O Hf O O Hf O O Hf O O Hf Hf O O O O O O Al O Sc O Al O O Al Al O O Al O O Al O Sc", "tags": "10001100010110110101101110011001111100011100111000100111100001000000010011211212221112221112221121211221212112211211211221221222211222112112221111111111111111111111", "positions_angstrom": [[2.112, 10.273, 12.521], [8.499, 0.38, 6.689], [6.005, 5.307, 8.281], [9.253, 5.872, 7.224], [6.456, 0.296, 12.098], [6.821, 3.93, 10.262], [2.183, 1.842, 8.47], [8.112, 10.235, 8.132], [0.698, 2.908, 6.55], [6.148, 9.281, 9.924], [9.8, 2.844, 7.397], [9.185, 4.88, 10.436], [1.013, 2.152, 9.515], [5.594, 0.103, 7.663], [5.775, 1.193, 15.394], [8.964, 0.389, 11.927], [1.512, 9.627, 8.139], [7.852, 6.989, 12.335], [10.091, 1.973, 8.733], [9.618, 6.425, 10.048], [4.281, 3.883, 9.977], [7.318, 10.379, 5.677], [7.119, 1.163, 9.846], [2.918, 3.824, 10.862], [8.32, 7.38, 13.912], [7.854, 5.862, 6.392], [1.434, 7.113, 6.375], [2.042, 7.65, 12.568], [4.47, 9.21, 12.12], [1.994, 0.681, 6.109], [9.397, 4.352, 7.763], [1.472, 6.25, 11.858], [9.541, 8.164, 14.726], [1.756, 1.331, 12.152], [0.459, 5.566, 12.875], [6.596, 7.922, 12.089], [5.011, 2.874, 6.474], [5.503, 6.865, 6.174], [4.252, 7.87, 6.182], [8.886, 7.364, 11.164], [2.759, 5.272, 11.572], [1.019, 1.119, 10.726], [9.069, 6.907, 8.488], [4.816, 9.271, 5.466], [0.687, 6.566, 10.436], [2.819, 8.445, 10.052], [5.24, 10.228, 14.886], [2.5, 8.381, 8.53], [2.096, 2.129, 6.865], [8.59, 2.023, 6.667], [5.94, 9.32, 11.561], [5.71, 4.23, 5.893], [5.738, 3.947, 9.158], [7.982, 4.219, 11.304], [6.455, 9.355, 14.3], [7.664, 1.17, 11.388], [10.478, 0.088, 17.758], [1.685, 7.072, 7.994], [0.053, 6.23, 6.256], [9.991, 10.393, 6.383], [1.025, 9.971, 6.608], [2.901, 2.513, 11.929], [6.66, 10.376, 8.845], [6.28, 5.552, 6.68], [3.852, 8.416, 7.649], [5.303, 1.534, 5.592], [3.381, 3.003, 6.44], [5.571, 2.79, 8.019], [1.128, 8.597, 5.78], [1.49, 3.616, 10.063], [5.718, 0.02, 6.04], [2.946, 6.941, 5.689], [5.333, 0.153, 19.668], [3.278, 1.603, 19.33], [6.981, 9.275, 21.56], [5.092, 2.678, 19.168], [10.175, 5.455, 17.687], [6.979, 4.028, 21.562], [3.755, 0.746, 17.551], [8.732, 3.702, 23.372], [8.731, 8.954, 23.373], [5.229, 5.142, 21.855], [4.403, 3.631, 16.172], [4.998, 9.142, 16.147], [10.463, 1.577, 19.089], [10.48, 9.276, 21.557], [1.738, 1.26, 23.32], [8.73, 10.391, 21.847], [3.529, 6.67, 19.236], [7.028, 1.51, 19.232], [8.758, 4.176, 18.019], [10.483, 1.302, 21.366], [5.232, 1.26, 23.319], [3.477, 4.029, 21.562], [9.194, 1.499, 14.902], [1.679, 2.664, 19.124], [5.232, 10.39, 21.848], [7.053, 5.421, 17.708], [1.728, 3.7, 23.38], [7.036, 2.898, 17.483], [5.388, 6.345, 15.324], [6.98, 6.552, 21.37], [3.48, 7.806, 22.952], [8.66, 5.346, 19.76], [3.48, 2.553, 22.947], [3.524, 1.754, 15.817], [10.481, 2.556, 22.948], [5.211, 7.874, 19.592], [6.597, 7.822, 15.601], [1.726, 8.953, 23.374], [1.73, 5.141, 21.854], [10.408, 6.573, 19.235], [3.093, 8.491, 18.394], [3.483, 1.306, 21.36], [8.697, 0.129, 19.712], [4.951, 9.323, 18.182], [5.226, 3.7, 23.376], [6.935, 6.781, 19.264], [5.402, 4.207, 17.905], [10.483, 4.025, 21.561], [8.723, 1.263, 23.317], [1.76, 5.815, 19.708], [1.736, 6.513, 23.324], [1.729, 10.392, 21.847], [10.827, 8.247, 18.299], [3.485, 6.556, 21.368], [3.479, 9.28, 21.565], [10.48, 6.552, 21.37], [8.732, 6.512, 23.325], [2.432, 5.521, 14.991], [8.923, 9.299, 18.064], [6.978, 1.303, 21.361], [5.232, 8.95, 23.373], [6.981, 7.804, 22.952], [7.368, 0.278, 17.599], [8.706, 2.7, 19.514], [10.481, 7.808, 22.949], [5.242, 5.341, 19.696], [9.797, 2.551, 17.281], [6.978, 2.555, 22.945], [8.732, 5.142, 21.852], [5.23, 6.509, 23.329], [1.812, 0.08, 19.562], [8.642, 7.848, 19.412], [3.731, 0.178, 14.508], [1.861, 9.482, 16.17], [1.698, 2.153, 15.824], [3.922, 5.41, 15.73], [7.551, 5.388, 12.376], [1.749, 9.025, 14.372], [3.971, 5.717, 17.53], [9.769, 0.67, 13.419], [6.721, 8.169, 17.672], [0.344, 7.279, 14.96], [2.873, 8.921, 11.653], [0.742, 5.51, 14.602], [10.203, 4.263, 15.204], [8.045, 2.715, 11.942], [1.546, 9.481, 17.897], [10.162, 9.51, 14.044], [0.683, 1.703, 13.296], [10.524, 2.628, 15.575], [8.689, 8.496, 16.087], [7.602, 1.553, 16.074]]}, "run_times": ["melt and quench of 2 cells with the learned potential PET-MAD, 64 runs (164 atoms): 2,439 to 7,395 s each on 4 vCPUs (AMD EPYC, Intel Xeon).", "r²SCAN relaxation, 128 runs (164 atoms): 96 to 941 s each on 16 vCPUs (AMD EPYC, Intel Xeon).", "HSE06 single point, 4 runs (164 atoms): 360 to 808 s each on 16 vCPUs (AMD EPYC, Intel Xeon)."]}